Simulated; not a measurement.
{"formula": "Na2MoReO6", "space_group": "P2_1/c", "property": "altermagnetism and spin splitting", "method": {"name": "r²SCAN+U (U = 2.7 eV on Mo)", "program": "dft", "known_error": "Its classing of a given order agreed with a second analysis for all 137 antiferromagnets in our tests, so it is as sure as the calculated order and structure."}, "notes": ["These values belong to the calculated collinear order, which may well not be the real one, and another order would have others.", "The values leave out spin–orbit coupling.", "The remaining notes are on the crystal's structure and ground state.", "The gap in r²SCAN+U may be too narrow, but a U on Mo or W can also open a gap in a crystal that is really a metal.", "r²SCAN+U can choose the wrong magnetic order, or give one to a crystal that really has none."], "caution": "The crystal's structure or ground state is in some doubt; see the notes after the results.", "structure": {"cell": {"a": 5.42, "b": 5.47, "c": 9.416, "beta": 125.13}, "sites": [["Na", "4e", 0.2548, 0.0252, 0.75], ["Mo", "2a", 0, 0, 0], ["Re", "2d", 0.5, 0, 0.5], ["O", "4e", 0.1966, 0.0111, 0.2599], ["O", "4e", 0.257, 0.7066, 0.0315], ["O", "4e", 0.3278, 0.2256, 0.0328]], "relaxed_in": "r²SCAN+U (U = 2.7 eV on Mo)", "starting_structure": "a calculated one from the Open Quantum Materials Database"}, "values": {"is_altermagnet": false, "largest_spin_moment_within_a_sphere_μB": 1.28}, "ground_state": {"method": "r²SCAN+U", "program": "dft", "energy_above_hull_meV_per_atom": 4, "magnetic_order": "antiferromagnetic"}, "notes_on_the_results": {"notes": ["In the calculated order, spins are opposed in all of the Mo–Mo pairs at 5.42 Å and in half at 5.44 Å. The real crystal's pattern can be another.", "It isn't an altermagnet, since a translation takes one spin's atoms to the other's, which makes the two spins' bands the same at every k-point. None of the orders that were searched is one.", "The remaining notes are on the crystal's structure and ground state.", "In its magnetic order, a distortion shifts atoms by up to 0.01 Å, which is averaged out in the structure that is given.", "The ground state's band edges weren't searched for again with spin–orbit coupling, so its gap with that may be too wide."]}}